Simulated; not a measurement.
{"formula": "Zr4IrAl", "space_group": "I422", "property": "plasma frequency and Fermi velocity", "method": {"name": "r²SCAN", "program": "The DFT code and BoltzTraP2 26.3.1", "known_error": "In our tests on 28 metals, its plasma frequencies missed the measured ones by 13% in the median and were mostly too high, most of all in the magnets Fe and FeSn, at 1.7 and 2.6 times the measured."}, "notes": ["BoltzTraP2 interpolated the bands from 163 irreducible k-points. The sums over the Fermi surface are at 300 K, without spin–orbit coupling. The plasma frequency is Drude's, unscreened. All electrons are taken to have one mean free path λ, which isn't calculated. Correlations that make electrons heavier are left out."], "structure": {"cell": {"a": 6.737, "c": 5.363}, "sites": [["Zr", "8j", 0.1598, 0.6598, 0.25], ["Ir", "2a", 0, 0, 0], ["Al", "2b", 0, 0, 0.5]], "relaxed_in": "r²SCAN", "starting_structure": "a calculated one from the Alexandria database"}, "values": {"plasma_frequency_eV": 2.78, "rms_fermi_velocity_1e5_m_per_s": 2.79, "resistivity_times_mean_free_path_1e-16_ohm_m2": 19.2, "lowest_plasma_frequency_eV": 1.7, "highest_plasma_frequency_eV": 4.17, "resistivity_times_mean_free_path_along_best_axis_1e-16_ohm_m2": 9.21, "resistivity_times_mean_free_path_along_worst_axis_1e-16_ohm_m2": 42.3}, "ground_state": {"method": "r²SCAN", "program": "dft", "energy_above_hull_meV_per_atom": 61, "magnetic_order": "none"}, "notes_on_the_results": {"notes": ["The plasma frequency is 1.70 eV in the ab plane and 4.17 along c, with a root mean square of 2.78. On their own k-mesh, these sums have 0.77 states per eV and atom at the Fermi level.", "The resistivity times λ is 42.3 × 10⁻¹⁶ Ω m² in the ab plane and 9.21 along c, with a harmonic mean of 19.2."]}, "run_times": {"this_property": ["r²SCAN single point with band energies, 2 runs (6 atoms, 320 k-points): 10 s (bands at 75 k-points) and 15 s (bands at 163 k-points) on 4 vCPUs (AMD EPYC).", "r²SCAN single point with band energies (6 atoms, 320 k-points, bands at 320 k-points): 12 s on 16 vCPUs (AMD EPYC).", "BoltzTraP2, band interpolation and Boltzmann transport, 2 runs (6 atoms, 7 bands): 5 s (75 irreducible k-points) and 5 s (163 irreducible k-points) on 4 vCPUs (AMD EPYC).", "Together these used 5.5 vCPU-minutes."]}}